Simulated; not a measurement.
{"formula": "In3AsP2", "space_group": "Cc", "property": "Seebeck coefficient against doping and temperature", "of": {"carriers": "holes"}, "method": {"name": "Boltzmann equation at a constant relaxation time, on HSE06's bands with spin–orbit coupling, as our own script fitted them to its levels and r²SCAN's", "program": "The DFT code and BoltzTraP2 26.3.1", "known_error": "In our tests on 16 doped crystals with gaps under 1 eV in r²SCAN, it missed 66 measured coefficients by 20 μV/K in the median, and nine in ten by under 70."}, "notes": ["BoltzTraP2 interpolated the bands from 381 k-points that symmetry leaves distinct, and misses further points near the edges by about 1 meV.", "Each mass is that of one parabolic band with as many holes and the same conductivity or Seebeck coefficient.", "The values without an axis are for grains of all orientations side by side. In so low a symmetry the axes are the conductivity's principal ones, which are found anew at each doping and temperature.", "While one sign of carrier conducts, the coefficient depends on how the relaxation time changes with energy, and not on its length. The second set of values has scattering in proportion to the density of states, which in doped crystals missed measurements by more, nearly always falling short, and sometimes had the wrong sign.", "Doping only moves the Fermi level in the static crystal's bands, which is crude at 10²¹ per cm³. Phonon drag and polarons are left out, and whether the crystal can be so doped or so heated isn't calculated."], "caution": "Some of these results are doubtful; see the notes after them.", "structure": {"cell": {"a": 7.286, "b": 12.624, "c": 7.284, "beta": 109.45}, "sites": [["In", "4a", 0, 0.083, 0], ["In", "4a", 0.0097, 0.2459, 0.5008], ["In", "4a", 0.0118, 0.4124, 0.0086], ["As", "4a", 0.3821, 0.0842, 0.1275], ["P", "4a", 0.3819, 0.2517, 0.6285], ["P", "4a", 0.3825, 0.417, 0.1282]], "relaxed_in": "r²SCAN+rVV10", "starting_structure": "a calculated one from the Alexandria database"}, "values": {"net_doping_per_cm3": [1e+18, 1e+19, 1e+20, 1e+21], "seebeck_coefficient_microvolt_per_K": {"300 K": [466, 274, 121, 45], "600 K": [586, 389, 209, 82], "900 K": [650, 458, 268, 110]}, "seebeck_coefficient_with_scattering_by_density_of_states_microvolt_per_K": {"300 K": [384, 199, 66, 29], "600 K": [498, 303, 134, 48], "900 K": [351, 369, 189, 65]}, "seebeck_coefficient_by_axis_microvolt_per_K": {"best conducting": {"300 K": [459, 269, 121, 47], "600 K": [583, 387, 207, 83], "900 K": [648, 456, 267, 110]}, "second": {"300 K": [466, 274, 120, 44], "600 K": [585, 388, 208, 79], "900 K": [648, 456, 266, 114]}, "third": {"300 K": [473, 280, 123, 45], "600 K": [590, 393, 212, 83], "900 K": [653, 462, 272, 107]}}, "conductivity_over_relaxation_time_1e18_per_ohm_m_s": {"300 K": [0.057, 0.56, 5.3, 50], "600 K": [0.053, 0.53, 5.2, 50], "900 K": [0.051, 0.51, 5.0, 48]}, "conductivity_over_relaxation_time_by_axis_1e18_per_ohm_m_s": {"best conducting": {"300 K": [0.062, 0.61, 5.6, 52], "600 K": [0.056, 0.56, 5.4, 52], "900 K": [0.054, 0.54, 5.3, 50]}, "second": {"300 K": [0.056, 0.56, 5.2, 49], "600 K": [0.052, 0.52, 5.1, 48], "900 K": [0.051, 0.5, 5.0, 48]}, "third": {"300 K": [0.051, 0.52, 5.0, 48], "600 K": [0.05, 0.5, 5.0, 48], "900 K": [0.05, 0.49, 4.9, 47]}}, "undoped_seebeck_coefficient_microvolt_per_K": {"600 K": -626, "900 K": -393}, "undoped_seebeck_coefficient_with_scattering_by_density_of_states_microvolt_per_K": {"600 K": -840, "900 K": -548}, "undoped_seebeck_coefficient_by_axis_microvolt_per_K": {"best conducting": {"600 K": -613, "900 K": -386}, "second": {"600 K": -628, "900 K": -396}, "third": {"600 K": -637, "900 K": -397}}, "undoped_conductivity_over_relaxation_time_1e18_per_ohm_m_s": {"600 K": 0.00017, "900 K": 0.0088}, "undoped_conductivity_over_relaxation_time_by_axis_1e18_per_ohm_m_s": {"best conducting": {"600 K": 0.00017, "900 K": 0.009}, "second": {"600 K": 0.00017, "900 K": 0.0088}, "third": {"600 K": 0.00017, "900 K": 0.0088}}, "undoped_carriers_of_each_sign_per_cm3": {"600 K": 430000000000000.0, "900 K": 2.5e+16}, "fermi_level_below_the_valence_band_top_eV": {"300 K": [-0.07, 0.0, 0.09, 0.32], "600 K": [-0.2, -0.08, 0.06, 0.31], "900 K": [-0.37, -0.19, 0.01, 0.3]}, "conductivity_mass_in_electron_masses": {"300 K": [0.5, 0.5, 0.53, 0.56], "600 K": [0.53, 0.53, 0.55, 0.57], "900 K": [0.55, 0.55, 0.56, 0.58]}, "seebeck_mass_in_electron_masses": {"300 K": [0.81, 0.83, 0.98, 1.5], "600 K": [1.0, 1.0, 1.1, 1.4], "900 K": [1.2, 1.2, 1.2, 1.4]}, "highest_power_factor_over_relaxation_time_1e10_W_per_m_K2_s": {"300 K": 10, "600 K": 34, "900 K": 60}, "doping_at_that_power_factor_per_cm3": {"300 K": 9e+20, "600 K": 7e+20, "900 K": 7e+20}, "seebeck_coefficient_at_that_power_factor_microvolt_per_K": {"300 K": 50, "600 K": 96, "900 K": 129}, "with_a_coefficient_of_at_least_100_microvolt_per_K": {"highest_power_factor_over_relaxation_time_1e10_W_per_m_K2_s": {"300 K": 8.2, "600 K": 34}, "doping_at_that_power_factor_per_cm3": {"300 K": 2e+20, "600 K": 7e+20}, "seebeck_coefficient_at_that_power_factor_microvolt_per_K": {"300 K": 102, "600 K": 100}}, "gap_of_these_bands_eV": 1.02}, "ground_state": {"method": "r²SCAN+rVV10", "program": "dft", "energy_above_hull_meV_per_atom": 2, "magnetic_order": "none"}, "notes_on_the_results": {"notes": ["The bands are r²SCAN's, corrected by a fit to HSE06's own levels at 38 k-points. Near the edges the fit misses a point that is left out of it by about 5 meV, on average.", "The bands have a gap of 1.02 eV, against a gap of 0.71 eV in r²SCAN with spin–orbit coupling.", "Within 0.3 eV of their top, the valence bands have maxima at Γ (one valley, shared by 2 bands) and at Γ (one valley, 0.22 eV lower).", "The undoped values hang on the gap, and the coefficient above all on the assumption that electrons and holes have the same relaxation time. At 600 and 900 K they hold only for a perfect crystal, since a real one's defects can outnumber so few carriers. At 600 K the coefficient can be tens of μV/K off, since the sums count no state over 18 kT from the Fermi level. At 300 K the gap is too wide for the sums to give them.", "The highest power factor is sought among the dopings of 10¹⁷ to 10²¹ per cm³ that give the coefficient the carriers' own sign, and leave the Fermi level within 0.5 eV of the gap. At 300 and 600 K its coefficient is under 100 μV/K in size, so the carriers' own conduction of heat would leave a poor thermoelectric.", "The remaining notes are on the crystal's structure and ground state.", "At its size, the gap in r²SCAN+rVV10 is typically 20 to 40% too narrow, by our tests, and can be under half the real one."]}, "run_times": {"this_property": ["r²SCAN single point, 2 runs (12 atoms): 7 s (36 k-points) and 27 s (5×5×5 k-mesh) on 4 vCPUs.", "r²SCAN single point with band energies (12 atoms, 80 k-points, bands at 129 k-points): 39 s on 4 vCPUs (AMD EPYC 9R45).", "r²SCAN single point with band energies (12 atoms, 80 k-points, bands at 5 k-points): 8 s on 16 vCPUs (Intel Xeon).", "r²SCAN+SOC single point with band energies, 7 runs (12 atoms, 4×4×4 k-mesh): from 29 s (bands at 8 k-points) to 92 s (bands at 107 k-points) on 16 vCPUs (AMD EPYC), summing to 7.2 min.", "Gaussian-process model of a hybrid's correction to the bands, 3 runs: 1 to 3 s each on 4 vCPUs (AMD EPYC), summing to 5 s.", "HSE06+SOC single point with band energies, 2 runs (12 atoms, 18 k-points, light settings): 5.1 min (bands at 12 k-points) and 7.1 min (bands at 18 k-points) on 16 vCPUs (AMD EPYC).", "BoltzTraP2, band interpolation and Boltzmann transport (12 atoms, 14 bands, 381 irreducible k-points): 16 s on 4 vCPUs (AMD EPYC).", "BoltzTraP2, band interpolation and search for valleys (12 atoms, 14 bands, 381 irreducible k-points): 12 s on 4 vCPUs (AMD EPYC).", "Together these used 5.3 vCPU-hours."]}}